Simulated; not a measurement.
{"property": "XPS core-level shifts at a defect", "host": "tetragonal SrTiO₃", "formula": "SrTiO3", "space_group": "I4/mcm", "defect": "Rh on a site of Ti", "symbol": "Rh_Ti(-1)", "charge": -1, "series": ["Core-level shifts of the host's atoms around a guest on a site of Ti in tetragonal SrTiO₃"], "method": "Every value is calculated by DFT, and not measured, in the plane-wave PAW program VASP 6.6.1. The cell has 130 sites, on a lattice from r²SCAN in our DFT code, with one mean-value k-point, a cutoff of 410 eV and the PAW files O, Rh_pv, Sr_sv and Ti_sv. The start is the lowest state of this charge in an earlier search of many sites, shapes and spins, in r²SCAN and HSE06. Its relaxation is in the meta-GGA r²SCAN, as a closed shell. That state's bonds, charges and core levels are used to choose at most three atoms, within 5.5 Å of the defect. On that structure, r²SCAN, the screened hybrid HSE06 and the GGA PBEsol give each one's binding energy as the difference of two total energies (ΔSCF), without and with a whole core hole. Its electron leaves the cell, the valence electrons relax, and the atoms and the other core electrons are held. The hole has no spin, and there is no spin–orbit coupling. Such an energy holds a constant of the PAW file, so only its shift is given, from a reference in the same supercell. Our own code aligns each cell with the perfect one by its far atoms' core levels, and takes out the potential of a charged defect's images, as Kumagai and Oba's point charges (Phys. Rev. B 89, 195205) in the crystal's calculated static permittivity. Bader charges are from critic2, with the smooth valence density summed in the whole density's basins, so they can differ from all-electron ones. The warm-ups start from neutral atoms' density, which in a charged cell draws a harmless warning from VASP's mixer (BRMIX).", "definitions": "A positive shift is to a higher binding energy. It's that between two peaks of one sample, with one Fermi level, in the limit of few defects. A defect that moves the Fermi level also moves all the peaks together, which isn't counted. A charged defect's own potential is counted, with no screening by free carriers or by a nearby defect of the other sign. The initial-state part is from the Kohn–Sham core level in the ground state, and the screening part is the rest, which is negative where the electrons screen the hole better than at the reference. The final state is the one that an SCF with a closed shell reached, and there are no satellites, widths or intensities. Few atoms lie beside a dilute defect, so a shift doesn't show that its peak could be seen. A small v is a vacancy.", "lab_check": "This method missed its lab check, whose mark was a mean miss of 25%. On 36 shifts of a host's atom with one or two known bonds changed, r²SCAN's mean miss was 0.63 eV, or 56% of the measured shifts' mean size (59% in HSE06 and 52% in PBEsol). Of the 34 that were measured at 0.3 eV or more, it gave 33 the right sign and 1 almost no shift, but it gave the smaller shift of Si–H in silicon the wrong sign. All are lines of O, C, Si, Ge or As, so no metal's line was checked, and none was measured at a lone defect in a bulk crystal. They are of the same bond at a surface, at an interface or in a film, where its strain, screening and charge differ. Our shift was too large in 13 of the 14 where our defect was charged (mostly O–H), and too small in 15 of the 22 where it was neutral. On 6 shifts between two forms of a guest, mostly in heavily doped or implanted samples, r²SCAN's mean miss was 2.55 eV (89%), with every sign right. Most of that miss is from two shifts in SiO₂ between forms of opposite charge, which it made about 2.5 times too large.", "known_error": "In our tests in r²SCAN, a cell about twice as large moved 35 shifts at 16 charged defects by a mean 0.02 eV (1.5% of their mean size) and at most 0.08, and 12 shifts at 6 neutral ones by a mean 0.04 eV (6%) and at most 0.15, at a deep defect in silicon. A cutoff of 600 eV with harder PAW files for the light elements moved 20 shifts by a mean 0.01 eV (0.7%). Like atoms' core levels in the perfect cells differ by up to 0.04 eV, and mostly by under 0.01, so a shift of under 0.1 eV means little. Searching 47 defects again, with three times the random moves, found a state that was over 0.1 eV lower at 5 of their 154 stable charges (3%), all in oxides.", "notes": ["Rh's own line isn't given, as this defect is the reference for Rh's other forms in this crystal."], "lines": [{"line": "O 1s", "atom": "O4", "which": "the O whose bonds the defect changes most, or one of several such, which is on or near a site of its own, 2.0 Å from the nearest part of the defect", "neighbours_in_r²SCAN": "1 Ti at 1.88 Å, 1 Rh at 2.00 Å and 4 Sr at 2.68 to 2.84 Å", "Bader_charge_in_r²SCAN_e": -1.21, "against": "the line of O on the same kind of site in the perfect crystal", "shift_eV": {"r²SCAN": 0.28, "HSE06": 0.19, "PBEsol": 0.4}, "shift_from_the_mean_line_of_all_its_sites_eV": {"r²SCAN": 0.28, "HSE06": 0.19, "PBEsol": 0.39}, "agreement_between_methods": "The three methods agree on the sign. They span 0.21 eV, or 72% of their mean size.", "parts_in_r²SCAN_eV": {"initial_state": 0.38, "screening": -0.1}, "alignment_and_images_included_in_r²SCAN_eV": 0.03, "reference_sites_in_r²SCAN": [{"is_this_atom's": true, "share": 0.67, "neighbours": "2 Ti at 1.96 Å and 4 Sr at 2.67 to 2.85 Å", "Bader_charge_e": -1.31, "shift_from_the_mean_eV": 0.0}, {"share": 0.33, "neighbours": "2 Ti at 1.96 Å and 4 Sr at 2.76 Å", "Bader_charge_e": -1.31, "shift_from_the_mean_eV": 0.01}]}, {"line": "Ti 2p", "atom": "Ti18", "which": "of the Ti at and around the defect, the one with the largest initial-state shift, which is on or near a site of its own, 3.9 Å from the nearest part of the defect", "neighbours_in_r²SCAN": "6 O at 1.89 to 1.98 Å", "Bader_charge_in_r²SCAN_e": 2.27, "against": "the line of Ti in the perfect crystal", "shift_eV": {"r²SCAN": -0.31, "HSE06": -0.23, "PBEsol": -0.28}, "agreement_between_methods": "The three methods agree on the sign. They span 0.08 eV, or 29% of their mean size.", "parts_in_r²SCAN_eV": {"initial_state": -0.13, "screening": -0.18}, "alignment_and_images_included_in_r²SCAN_eV": 0.03, "reference_sites_in_r²SCAN": [{"neighbours": "6 O at 1.96 Å", "Bader_charge_e": 2.29}]}], "structure_in_r²SCAN": {"shape": "One Rh lies on a 6-fold site of Ti, with 6 O at 2.00 Å.", "largest_force_eV_per_Å": 0.03, "nearest_and_most_shifted_atoms": {"columns": "atom, x, y and z (Å from the defect's middle), Bader charge (e), and initial-state shift (eV; O 1s, Sr 3d and Ti 2p) from its own site in the perfect crystal, or for one of the defect's own atoms from its reference", "rows": ["Rh1 0.000 0.000 0.000 +1.43 –", "O2 1.492 1.331 0.011 -1.22 +0.34", "O3 -1.329 1.495 0.006 -1.22 +0.37", "O4 -1.494 -1.331 -0.009 -1.21 +0.38", "O5 1.329 -1.496 -0.006 -1.22 +0.35", "O6 -0.006 -0.015 2.002 -1.22 +0.37", "O7 0.004 0.014 -2.002 -1.22 +0.34", "Sr8 0.008 -2.741 1.937 +1.62 +0.12", "Sr9 -2.747 0.015 1.946 +1.62 +0.11", "Sr10 -2.744 0.008 -1.960 +1.62 +0.11", "Sr11 0.014 2.747 -1.956 +1.62 +0.11", "Sr12 2.762 0.004 1.938 +1.62 +0.11", "Sr13 0.002 -2.742 -1.966 +1.62 +0.11", "Sr14 0.014 2.756 1.947 +1.62 +0.11", "Sr15 2.756 -0.002 -1.959 +1.62 +0.11", "Ti16 -2.748 -2.733 -0.012 +2.27 -0.13", "Ti17 -2.729 2.754 -0.002 +2.27 -0.13", "Ti18 2.756 2.735 -0.011 +2.27 -0.13"]}, "primitive_cell_Å": ["-5.5178 0.0000 0.0000", "0.0000 -5.5178 0.0000", "2.7589 2.7589 3.9129"], "supercell_matrix": [[-2, 1, 0], [-1, -1, 1], [2, 1, 3]], "nearest_image_Å": 12.3}, "run_times": ["r²SCAN relaxation in VASP, with core levels and a triplet's single point (130 atoms): 891 s on 16 vCPUs (AMD EPYC).", "r²SCAN relaxation of the perfect cell in VASP, with core levels and Bader charges (130 atoms): 259 s on 16 vCPUs (AMD EPYC).", "r²SCAN single point in VASP, and its Bader charges in critic2, 2 runs (130 atoms): 240 to 336 s each on 16 vCPUs (AMD EPYC, Intel Xeon).", "r²SCAN single points without a core hole and with each, in VASP, from a semilocal warm-up, 3 runs (130 atoms): 551 to 1,861 s each on 16 vCPUs (AMD EPYC).", "HSE06 single point without a core hole, in VASP, from a semilocal warm-up, 2 runs (130 atoms): 1,182 to 1,361 s each on 16 vCPUs (AMD EPYC).", "HSE06 single point with a core hole, in VASP, from a semilocal warm-up, 5 runs (130 atoms): 859 to 5,954 s each on 16 vCPUs (AMD EPYC).", "PBEsol single points without a core hole and with each, in VASP, from a semilocal warm-up, 3 runs (130 atoms): 331 to 508 s each on 16 vCPUs (AMD EPYC).", "PBEsol single point without a core hole, in VASP, from a semilocal warm-up (130 atoms): 203 s on 16 vCPUs (AMD EPYC)."]}